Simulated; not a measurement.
{"material": "amorphous Nb₀.₉Hf₀.₁O₂.₁N₀.₂₃ on Si", "family": "amorphous insulators on silicon, germanium and other cubic channels", "design": {"channel": "Si", "host": "Nb", "guest": "Hf", "share": 0.1, "nitrogen": 0.1}, "what": "one periodic stack of amorphous Nb₀.₉Hf₀.₁O₂.₁N₀.₂₃ and Si(001), with two interfaces", "formula": "Hf3Nb29N9O81Si88", "method": "A stack is periodic, with two abrupt interfaces on Si(001), and has no native oxide, interlayer, hydrogen or fixed charge. The insulator has just enough extra anions to take the electrons of the faces' cut bonds. The insulator was melted and quenched between the faces by the learned potential PET-MAD, with every mass set to 25 u, under restraints that keep the channel whole, its back bonds free of anions, the anions apart and the film unpolarised. Then r²SCAN relaxed it for up to about eight steps at one k-point, with the channel's inner planes held, and lined up the two sides by the potentials at their atoms. The insulator's edges are medians over 6 cells of the glass alone, which PET-MAD quenched and r²SCAN relaxed. They are from PBE0 with 1/ε∞ of exact exchange, in one snapshot of PET-MAD's zero-point and 300 K vibrations. The channel's edges are HSE06's at r²SCAN's lattice, with the valence edge raised as spin–orbit coupling raises r²SCAN's. The code is our DFT code, but for the channel's lattice and spin–orbit shift and the glass's ε∞, which are VASP's.", "check_against_measurements": {"summary": "This method failed its check, against internal photoemission from one group on 12 channels and photoemission from seven groups on silicon. Between channels, a change in the insulator's conduction edge over the channel's valence edge was 0.68 eV off (root mean square), where 0.5 was allowed and predicting no change gives 0.70. A change of insulator was 0.69 eV off for electrons, against 0.64, and 0.87 for holes, against 0.92. Without silica, both were about twice as far off as predicting no change. Against internal photoemission, the conduction edges of insulators other than silica lay 0.5 eV too low on silicon, on average, and 0.5 eV too high on germanium. Barriers for holes were 0.7 eV too high on average, and Al₂O₃'s and HfO₂'s on silicon 0.9 to 2.3 eV too high. Nine of the alloy channels weren't compared, SiGe among them. The channel's gap, which the barrier for electrons subtracts, is unchecked, as are the density, the permittivity and the bonds.", "properties": {}}, "caveats": ["The potential feels no long-range field, and it sets where the ions near the interface end up, and so the interface's dipole. Melting eight pairs again in r²SCAN moved their mean barriers by up to 0.7 eV, and the standard errors leave that out.", "A stack has a gap if r²SCAN gives it over 0.3 eV at its one k-point. The others are averaged in, and the mean is unsound if they are the majority.", "By our own rule, a cell is partly crystallised if its cations' strongest Bragg peak is over half a perfect crystal's. Glassy ones have 0.15 to 0.4 of it, and some lie between.", "The hybrid's gaps of these glasses can miss those of real films by about 2 eV either way. Silica's is 9.9 eV against a measured 8.9 (Afanas'ev and Stesmans, 2000)."], "this_stack": {"electron_barrier_ev": null, "hole_barrier_ev": null, "r2scan_gap_at_one_k_point_ev": 0.094}, "mean_of_all_stacks": {"electron_barrier_ev": null, "hole_barrier_ev": null, "percent_with_a_gap": 10.0}, "partly_crystallised": false, "strongest_bragg_peak_of_the_cations": 0.244, "mean_atom_of_the_channel_faces": {"bonds_to_insulator_anions": 2.062, "bonds_to_insulator_cations": 0.0, "bonds_along_the_face": 0.0, "share_with_under_four_bonds": 0.0}, "largest_force_left_ev_angstrom": 0.105, "quench_ps": 13.8, "structure_from_learned_potential": {"lattice_angstrom": [[10.88, 0.0, 0.0], [0.0, 10.88, 0.0], [0.0, 0.0, 35.344]], "sites_fractional": [["Si", 0.0041, 0.0235, 0.3829], ["Si", 0.2211, 0.2226, 0.3798], ["Si", 0.0109, 0.5295, 0.3846], ["Si", 0.2313, 0.7225, 0.3879], ["Si", 0.5086, 0.0423, 0.3897], ["Si", 0.7255, 0.2321, 0.382], ["Si", 0.521, 0.4995, 0.3854], ["Si", 0.7197, 0.7135, 0.3862], ["Si", 0.1164, 0.3784, 0.3474], ["Si", 0.3713, 0.1219, 0.3433], ["Si", 0.1244, 0.8732, 0.3497], ["Si", 0.3749, 0.6166, 0.3494], ["Si", 0.6294, 0.3771, 0.3431], ["Si", 0.8635, 0.1214, 0.3437], ["Si", 0.6144, 0.8774, 0.3538], ["Si", 0.8679, 0.6272, 0.345], ["Si", 0.9946, 0.2504, 0.308], ["Si", 0.2463, 0.9936, 0.3077], ["Si", 0.9997, 0.7528, 0.3087], ["Si", 0.2486, 0.4982, 0.3089], ["Si", 0.4984, 0.2506, 0.3071], ["Si", 0.7401, 0.9902, 0.3089], ["Si", 0.4963, 0.7514, 0.3111], ["Si", 0.7526, 0.5001, 0.3059], ["Si", 0.125, 0.125, 0.2693], ["Si", 0.375, 0.375, 0.2693], ["Si", 0.125, 0.625, 0.2693], ["Si", 0.375, 0.875, 0.2693], ["Si", 0.625, 0.125, 0.2693], ["Si", 0.875, 0.375, 0.2693], ["Si", 0.625, 0.625, 0.2693], ["Si", 0.875, 0.875, 0.2693], ["Si", 0.0, 0.0, 0.2309], ["Si", 0.25, 0.25, 0.2309], ["Si", 0.0, 0.5, 0.2309], ["Si", 0.25, 0.75, 0.2309], ["Si", 0.5, 0.0, 0.2309], ["Si", 0.75, 0.25, 0.2309], ["Si", 0.5, 0.5, 0.2309], ["Si", 0.75, 0.75, 0.2309], ["Si", 0.125, 0.375, 0.1924], ["Si", 0.375, 0.125, 0.1924], ["Si", 0.125, 0.875, 0.1924], ["Si", 0.375, 0.625, 0.1924], ["Si", 0.625, 0.375, 0.1924], ["Si", 0.875, 0.125, 0.1924], ["Si", 0.625, 0.875, 0.1924], ["Si", 0.875, 0.625, 0.1924], ["Si", 0.0, 0.25, 0.1539], ["Si", 0.25, 0.0, 0.1539], ["Si", 0.0, 0.75, 0.1539], ["Si", 0.25, 0.5, 0.1539], ["Si", 0.5, 0.25, 0.1539], ["Si", 0.75, 0.0, 0.1539], ["Si", 0.5, 0.75, 0.1539], ["Si", 0.75, 0.5, 0.1539], ["Si", 0.125, 0.125, 0.1154], ["Si", 0.375, 0.375, 0.1154], ["Si", 0.125, 0.625, 0.1154], ["Si", 0.375, 0.875, 0.1154], ["Si", 0.625, 0.125, 0.1154], ["Si", 0.875, 0.375, 0.1154], ["Si", 0.625, 0.625, 0.1154], ["Si", 0.875, 0.875, 0.1154], ["Si", 0.0043, 0.9924, 0.077], ["Si", 0.2493, 0.2546, 0.0774], ["Si", 0.9968, 0.5004, 0.0746], ["Si", 0.2554, 0.7467, 0.0756], ["Si", 0.4996, 0.9982, 0.0782], ["Si", 0.7538, 0.2515, 0.0774], ["Si", 0.502, 0.4958, 0.0766], ["Si", 0.7505, 0.7501, 0.0748], ["Si", 0.1264, 0.3741, 0.0364], ["Si", 0.3766, 0.1268, 0.042], ["Si", 0.1314, 0.8715, 0.0367], ["Si", 0.374, 0.6107, 0.0367], ["Si", 0.6332, 0.3776, 0.0379], ["Si", 0.8813, 0.1239, 0.041], ["Si", 0.6249, 0.8824, 0.0373], ["Si", 0.8749, 0.6285, 0.0338], ["Si", 0.0302, 0.2165, 0.0034], ["Si", 0.2413, 0.022, 0.0025], ["Si", 0.0288, 0.7292, 0.9968], ["Si", 0.23, 0.5132, 0.9964], ["Si", 0.5219, 0.229, 0.0054], ["Si", 0.7309, 0.0321, 0.0043], ["Si", 0.4974, 0.6882, 0.9887], ["Si", 0.7314, 0.5182, 0.9958], ["O", 0.9347, 0.9842, 0.4219], ["O", 0.9643, 0.2622, 0.9635], ["O", 0.0952, 0.3547, 0.81], ["O", 0.3571, 0.0895, 0.5561], ["O", 0.7965, 0.464, 0.9562], ["O", 0.9135, 0.207, 0.6801], ["Nb", 0.1924, 0.8524, 0.4703], ["O", 0.6664, 0.0292, 0.8799], ["N", 0.9525, 0.0039, 0.8979], ["O", 0.7866, 0.9835, 0.9638], ["Nb", 0.1704, 0.1328, 0.7849], ["O", 0.0223, 0.7616, 0.8599], ["Nb", 0.5229, 0.5266, 0.8468], ["O", 0.4635, 0.5838, 0.7932], ["O", 0.2216, 0.49, 0.759], ["Nb", 0.8674, 0.0151, 0.8023], ["Nb", 0.3973, 0.3176, 0.9187], ["O", 0.0582, 0.6515, 0.756], ["Nb", 0.3941, 0.7423, 0.8066], ["Nb", 0.4816, 0.9852, 0.5765], ["Nb", 0.5762, 0.248, 0.718], ["O", 0.1876, 0.0117, 0.4514], ["O", 0.455, 0.4744, 0.8989], ["O", 0.2796, 0.765, 0.4301], ["O", 0.7505, 0.9063, 0.8232], ["O", 0.8377, 0.1057, 0.6167], ["O", 0.1032, 0.1341, 0.3912], ["O", 0.2957, 0.2523, 0.7652], ["O", 0.5934, 0.0929, 0.5385], ["Nb", 0.3631, 0.9772, 0.7383], ["O", 0.5721, 0.8656, 0.5479], ["O", 0.3346, 0.0388, 0.7975], ["O", 0.2789, 0.2537, 0.4211], ["O", 0.5016, 0.8524, 0.8271], ["O", 0.0631, 0.2678, 0.6143], ["O", 0.9269, 0.4082, 0.7422], ["Nb", 0.8724, 0.3393, 0.9269], ["Nb", 0.2226, 0.9339, 0.6457], ["Nb", 0.0493, 0.7348, 0.8051], ["O", 0.4289, 0.0515, 0.4285], ["O", 0.1342, 0.1194, 0.9887], ["O", 0.2342, 0.2835, 0.9052], ["Nb", 0.692, 0.952, 0.5158], ["N", 0.7564, 0.23, 0.9089], ["O", 0.539, 0.1419, 0.8195], ["O", 0.6178, 0.6032, 0.98], ["O", 0.8148, 0.3659, 0.5001], ["O", 0.3398, 0.9861, 0.878], ["Nb", 0.6508, 0.2093, 0.8538], ["Nb", 0.0443, 0.4864, 0.7726], ["O", 0.347, 0.9456, 0.6872], ["Nb", 0.1391, 0.3546, 0.8624], ["O", 0.1277, 0.6203, 0.9861], ["Nb", 0.4692, 0.2432, 0.4402], ["O", 0.034, 0.0707, 0.8123], ["N", 0.602, 0.1642, 0.4021], ["Nb", 0.1938, 0.174, 0.4725], ["O", 0.6829, 0.2838, 0.5752], ["Nb", 0.6953, 0.2374, 0.5213], ["O", 0.2268, 0.1936, 0.8392], ["N", 0.479, 0.2112, 0.8865], ["Nb", 0.9041, 0.3574, 0.4551], ["O", 0.0606, 0.2062, 0.7478], ["O", 0.7978, 0.7412, 0.4243], ["Nb", 0.38, 0.1114, 0.8465], ["O", 0.8389, 0.8677, 0.5163], ["O", 0.6239, 0.2565, 0.6668], ["O", 0.9891, 0.7828, 0.9552], ["Nb", 0.0123, 0.1336, 0.6333], ["N", 0.5757, 0.0566, 0.6155], ["O", 0.6321, 0.3808, 0.8454], ["O", 0.1946, 0.0082, 0.7462], ["O", 0.2828, 0.4785, 0.9539], ["O", 0.1191, 0.6252, 0.3963], ["O", 0.3158, 0.9764, 0.9654], ["O", 0.6272, 0.1326, 0.99], ["N", 0.4861, 0.3981, 0.4201], ["O", 0.0349, 0.7916, 0.4683], ["O", 0.4057, 0.8225, 0.7562], ["Hf", 0.3677, 0.8755, 0.9229], ["O", 0.9814, 0.3584, 0.8852], ["O", 0.2215, 0.7686, 0.8082], ["O", 0.5446, 0.824, 0.0012], ["O", 0.3838, 0.6527, 0.8582], ["O", 0.3497, 0.9101, 0.6045], ["O", 0.9822, 0.5693, 0.8156], ["O", 0.7927, 0.8145, 0.8984], ["O", 0.488, 0.3832, 0.7354], ["O", 0.5853, 0.267, 0.4829], ["O", 0.3477, 0.223, 0.4858], ["O", 0.6177, 0.6096, 0.3982], ["O", 0.1835, 0.5105, 0.8749], ["O", 0.4151, 0.7031, 0.9501], ["Nb", 0.3597, 0.4056, 0.7744], ["O", 0.7226, 0.2663, 0.7414], ["Nb", 0.794, 0.0509, 0.9144], ["N", 0.1265, 0.122, 0.5194], ["O", 0.2257, 0.7698, 0.9108], ["O", 0.109, 0.007, 0.5998], ["O", 0.3764, 0.3926, 0.8261], ["O", 0.1288, 0.0681, 0.6684], ["Nb", 0.6461, 0.8214, 0.8626], ["Hf", 0.8669, 0.8629, 0.4575], ["Hf", 0.3009, 0.6051, 0.9094], ["O", 0.1492, 0.7989, 0.6536], ["O", 0.4528, 0.2823, 0.9676], ["O", 0.8474, 0.0726, 0.7535], ["O", 0.9551, 0.8595, 0.7878], ["N", 0.2342, 0.8692, 0.5212], ["N", 0.6399, 0.6475, 0.8522], ["Nb", 0.6849, 0.1819, 0.6194], ["O", 0.8129, 0.2788, 0.4187], ["O", 0.495, 0.1016, 0.7306], ["O", 0.054, 0.2873, 0.4626], ["O", 0.9464, 0.4955, 0.4263], ["Nb", 0.9019, 0.2314, 0.7301], ["Nb", 0.9615, 0.8321, 0.9038], ["Nb", 0.202, 0.012, 0.5515], ["O", 0.7981, 0.111, 0.5082], ["O", 0.7963, 0.1606, 0.8278], ["O", 0.6802, 0.9275, 0.4656], ["O", 0.5375, 0.8428, 0.9025]]}, "structure_after_r2scan": {"lattice_angstrom": [[10.88, 0.0, 0.0], [0.0, 10.88, 0.0], [0.0, 0.0, 35.344]], "sites_fractional": [["Si", 0.0056, 0.0255, 0.3814], ["Si", 0.2215, 0.225, 0.3795], ["Si", 0.0139, 0.5328, 0.3837], ["Si", 0.232, 0.7264, 0.3869], ["Si", 0.509, 0.0427, 0.3899], ["Si", 0.7258, 0.2341, 0.3815], ["Si", 0.5228, 0.5029, 0.3843], ["Si", 0.7218, 0.714, 0.3857], ["Si", 0.118, 0.3803, 0.3472], ["Si", 0.3732, 0.1231, 0.3438], ["Si", 0.1254, 0.8753, 0.3491], ["Si", 0.3754, 0.6192, 0.3493], ["Si", 0.6307, 0.3793, 0.3428], ["Si", 0.8627, 0.1221, 0.3433], ["Si", 0.6162, 0.878, 0.3544], ["Si", 0.8689, 0.6284, 0.3447], ["Si", 0.9955, 0.2513, 0.3079], ["Si", 0.248, 0.996, 0.3075], ["Si", 0.0008, 0.7535, 0.3083], ["Si", 0.2496, 0.4999, 0.3086], ["Si", 0.4996, 0.2513, 0.307], ["Si", 0.7401, 0.9901, 0.3085], ["Si", 0.4981, 0.7519, 0.3108], ["Si", 0.7538, 0.5009, 0.3055], ["Si", 0.125, 0.125, 0.2693], ["Si", 0.375, 0.375, 0.2693], ["Si", 0.125, 0.625, 0.2693], ["Si", 0.375, 0.875, 0.2693], ["Si", 0.625, 0.125, 0.2693], ["Si", 0.875, 0.375, 0.2693], ["Si", 0.625, 0.625, 0.2693], ["Si", 0.875, 0.875, 0.2693], ["Si", 0.0, 0.0, 0.2309], ["Si", 0.25, 0.25, 0.2309], ["Si", 0.0, 0.5, 0.2309], ["Si", 0.25, 0.75, 0.2309], ["Si", 0.5, 0.0, 0.2309], ["Si", 0.75, 0.25, 0.2309], ["Si", 0.5, 0.5, 0.2309], ["Si", 0.75, 0.75, 0.2309], ["Si", 0.125, 0.375, 0.1924], ["Si", 0.375, 0.125, 0.1924], ["Si", 0.125, 0.875, 0.1924], ["Si", 0.375, 0.625, 0.1924], ["Si", 0.625, 0.375, 0.1924], ["Si", 0.875, 0.125, 0.1924], ["Si", 0.625, 0.875, 0.1924], ["Si", 0.875, 0.625, 0.1924], ["Si", 0.0, 0.25, 0.1539], ["Si", 0.25, 0.0, 0.1539], ["Si", 0.0, 0.75, 0.1539], ["Si", 0.25, 0.5, 0.1539], ["Si", 0.5, 0.25, 0.1539], ["Si", 0.75, 0.0, 0.1539], ["Si", 0.5, 0.75, 0.1539], ["Si", 0.75, 0.5, 0.1539], ["Si", 0.125, 0.125, 0.1154], ["Si", 0.375, 0.375, 0.1154], ["Si", 0.125, 0.625, 0.1154], ["Si", 0.375, 0.875, 0.1154], ["Si", 0.625, 0.125, 0.1154], ["Si", 0.875, 0.375, 0.1154], ["Si", 0.625, 0.625, 0.1154], ["Si", 0.875, 0.875, 0.1154], ["Si", 0.0049, 0.9929, 0.0772], ["Si", 0.2513, 0.2523, 0.0777], ["Si", 0.9982, 0.4996, 0.0747], ["Si", 0.2557, 0.7469, 0.076], ["Si", 0.5012, 0.9963, 0.0783], ["Si", 0.7545, 0.2518, 0.0779], ["Si", 0.5024, 0.4963, 0.0768], ["Si", 0.7504, 0.7492, 0.0749], ["Si", 0.1311, 0.3742, 0.0369], ["Si", 0.3785, 0.1251, 0.0421], ["Si", 0.1331, 0.8723, 0.0371], ["Si", 0.3763, 0.614, 0.0372], ["Si", 0.6343, 0.3777, 0.0386], ["Si", 0.884, 0.1269, 0.0416], ["Si", 0.6281, 0.8828, 0.0373], ["Si", 0.8751, 0.6279, 0.034], ["Si", 0.0352, 0.2172, 0.0042], ["Si", 0.2449, 0.0204, 0.0022], ["Si", 0.0305, 0.7295, 0.9981], ["Si", 0.2335, 0.5149, 0.9971], ["Si", 0.5239, 0.2292, 0.0063], ["Si", 0.7345, 0.0348, 0.0052], ["Si", 0.499, 0.6921, 0.9888], ["Si", 0.7306, 0.5178, 0.9963], ["O", 0.9378, 0.9874, 0.421], ["O", 0.9736, 0.2678, 0.9644], ["O", 0.1068, 0.3494, 0.8106], ["O", 0.3639, 0.0955, 0.5552], ["O", 0.7938, 0.462, 0.9572], ["O", 0.931, 0.2069, 0.6804], ["Nb", 0.2002, 0.8603, 0.4687], ["O", 0.6825, 0.0335, 0.8799], ["N", 0.9866, 0.012, 0.9023], ["O", 0.7973, 0.9896, 0.9656], ["Nb", 0.19, 0.1482, 0.7862], ["O", 0.0329, 0.7775, 0.8568], ["Nb", 0.5428, 0.5374, 0.8493], ["O", 0.4874, 0.5871, 0.7936], ["O", 0.2423, 0.5091, 0.7684], ["Nb", 0.8895, 0.0236, 0.8041], ["Nb", 0.4049, 0.3228, 0.9197], ["O", 0.0663, 0.6533, 0.7543], ["Nb", 0.4179, 0.746, 0.8076], ["Nb", 0.4925, 0.994, 0.5747], ["Nb", 0.5897, 0.2571, 0.716], ["O", 0.189, 0.018, 0.4491], ["O", 0.4603, 0.4803, 0.9014], ["O", 0.2837, 0.7707, 0.4287], ["O", 0.7806, 0.9098, 0.8254], ["O", 0.8518, 0.1195, 0.6147], ["O", 0.103, 0.1368, 0.3896], ["O", 0.3078, 0.2709, 0.7658], ["O", 0.597, 0.1021, 0.5359], ["Nb", 0.3776, 0.9847, 0.738], ["O", 0.5871, 0.8762, 0.547], ["O", 0.3543, 0.0553, 0.7968], ["O", 0.2777, 0.2545, 0.4213], ["O", 0.525, 0.8555, 0.8288], ["O", 0.0953, 0.2593, 0.6183], ["O", 0.9417, 0.4086, 0.7446], ["Nb", 0.8793, 0.3417, 0.9278], ["Nb", 0.2369, 0.9265, 0.6452], ["Nb", 0.0702, 0.7451, 0.8032], ["O", 0.431, 0.0519, 0.429], ["O", 0.137, 0.1181, 0.9894], ["O", 0.2421, 0.2857, 0.9065], ["Nb", 0.7013, 0.9648, 0.5134], ["N", 0.7755, 0.2204, 0.9114], ["O", 0.5625, 0.1472, 0.8217], ["O", 0.6176, 0.6039, 0.9809], ["O", 0.8139, 0.3779, 0.4979], ["O", 0.3568, 0.988, 0.8766], ["Nb", 0.673, 0.2152, 0.8573], ["Nb", 0.0609, 0.4932, 0.7735], ["O", 0.3561, 0.9436, 0.6874], ["Nb", 0.1472, 0.3515, 0.8632], ["O", 0.1278, 0.6189, 0.9882], ["Nb", 0.4662, 0.2465, 0.4386], ["O", 0.0564, 0.081, 0.8145], ["N", 0.6005, 0.1669, 0.4011], ["Nb", 0.1937, 0.1763, 0.4737], ["O", 0.6876, 0.293, 0.5733], ["Nb", 0.6943, 0.251, 0.5188], ["O", 0.2502, 0.2031, 0.8403], ["N", 0.4905, 0.2172, 0.8882], ["Nb", 0.9053, 0.3608, 0.4538], ["O", 0.0775, 0.2096, 0.7475], ["O", 0.8024, 0.7425, 0.4236], ["Nb", 0.4045, 0.1176, 0.8468], ["O", 0.85, 0.8848, 0.5147], ["O", 0.6378, 0.2684, 0.6645], ["O", 0.9972, 0.7849, 0.9566], ["Nb", 0.0257, 0.1286, 0.6337], ["N", 0.5868, 0.0707, 0.6129], ["O", 0.6541, 0.3863, 0.8522], ["O", 0.2126, 0.0213, 0.7467], ["O", 0.2839, 0.4839, 0.9542], ["O", 0.1212, 0.6286, 0.3964], ["O", 0.3191, 0.9762, 0.9647], ["O", 0.6276, 0.1315, 0.9911], ["N", 0.4842, 0.4001, 0.4187], ["O", 0.0428, 0.7991, 0.4679], ["O", 0.425, 0.836, 0.7581], ["Hf", 0.3762, 0.8796, 0.9217], ["O", 0.9906, 0.3611, 0.8864], ["O", 0.2396, 0.772, 0.8078], ["O", 0.5492, 0.8277, 0.0005], ["O", 0.3974, 0.6579, 0.8599], ["O", 0.3642, 0.9174, 0.6038], ["O", 0.0069, 0.5739, 0.8166], ["O", 0.8219, 0.8397, 0.9013], ["O", 0.5045, 0.3907, 0.7351], ["O", 0.5817, 0.2777, 0.4818], ["O", 0.3458, 0.227, 0.4864], ["O", 0.6197, 0.6111, 0.3986], ["O", 0.1958, 0.5075, 0.8737], ["O", 0.4176, 0.7072, 0.95], ["Nb", 0.3843, 0.4195, 0.7767], ["O", 0.7357, 0.2683, 0.7394], ["Nb", 0.8167, 0.0348, 0.9145], ["N", 0.1294, 0.1238, 0.521], ["O", 0.2267, 0.7745, 0.9104], ["O", 0.1215, 0.0022, 0.5997], ["O", 0.4083, 0.3912, 0.8269], ["O", 0.1279, 0.0455, 0.6694], ["Nb", 0.6663, 0.8339, 0.8658], ["Hf", 0.8735, 0.8655, 0.4559], ["Hf", 0.3077, 0.6072, 0.9086], ["O", 0.1749, 0.7845, 0.6504], ["O", 0.4557, 0.2869, 0.9694], ["O", 0.8641, 0.08, 0.7552], ["O", 0.9837, 0.8737, 0.785], ["N", 0.2501, 0.873, 0.5196], ["N", 0.6586, 0.6588, 0.8574], ["Nb", 0.6977, 0.1951, 0.6175], ["O", 0.8132, 0.2791, 0.4182], ["O", 0.5056, 0.1124, 0.7286], ["O", 0.0538, 0.2885, 0.463], ["O", 0.9487, 0.4986, 0.4254], ["Nb", 0.919, 0.2346, 0.7306], ["Nb", 0.0003, 0.8407, 0.9046], ["Nb", 0.2114, 0.0118, 0.5508], ["O", 0.7996, 0.1265, 0.505], ["O", 0.8184, 0.1672, 0.8298], ["O", 0.6867, 0.9335, 0.4637], ["O", 0.5525, 0.851, 0.9056]]}, "definitions": "The barrier for holes is the channel's valence edge less the insulator's, and that for electrons is the insulator's conduction edge less the channel's. By our own rule, the glass's valence edge passes over one filled level for every 20 anions, which in oxides usually puts it 0.2 to 0.7 eV under the highest, and with nitrogen can put it further. Its conduction edge passes over up to as many empty levels that are spread over fewer than ten atoms.", "notes_on_the_results": {"why_null": "Most of this design's stacks have no gap, so charge can cross their interfaces and pin the line-up. The mean barriers are left null, as are those of each stack with no gap."}, "run_times": ["r²SCAN and HSE06 on the channel's crystal in our DFT code (8 atoms): 26 s on 16 vCPUs (Intel Xeon).", "melt, quench and vibrations of the glass with PET-MAD, 6 runs (100 atoms): 1,738 to 2,160 s each on 4 vCPUs (AMD EPYC).", "r²SCAN relaxation of the glass in our DFT code, 6 runs (100 atoms): 207 to 495 s each on 16 vCPUs (AMD EPYC, Intel Xeon).", "levels of the glass in our DFT code, once with HSE06 and twice with dielectric-dependent PBE0, 6 runs (100 atoms): 319 to 639 s each on 16 vCPUs (AMD EPYC, Intel Xeon).", "melt and quench of the insulator on the channel with PET-MAD, 10 runs (210 atoms): 904 to 1,670 s each on 16 vCPUs (AMD EPYC).", "r²SCAN relaxation of the stack in our DFT code, 10 runs (210 atoms): 156 to 419 s each on 16 vCPUs (AMD EPYC, Intel Xeon)."]}